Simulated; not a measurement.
{"material": "amorphous SiO₂/largely crystalline HfO₂ with an oxide layer of 50% Al and 50% Ta", "family": "dipole layers between amorphous silica and largely crystalline hafnia", "design": {"dopant": "Ta", "codopant": "Al", "share": 50}, "added_cations_1e14_per_cm2": {"Al": 3.63, "Ta": 3.63}, "method": "Learned potentials made this structure. NEP89 quenched the two films, and PET-MAD relaxed them, and then, with every mass set to 25 u, melted the middle of the stack at 5000 K, held it at 3200 K for 4.5 ps, cooled it to 1400 K in 9 ps and then to 100 K, and relaxed it. r²SCAN at 500 eV (PAW, Γ point, dipole correction) then relaxed it for up to 12 steps, towards 0.12 eV/Å. Atoms tagged 0 stayed where the potentials put them, and those tagged 2 moved as one body. The undoped stacks' and crystalline oxides' values were calculated beforehand in the DFT code, with the same PAW files. A threshold shift is the vacuum step of a blank, which is the same stack with a layer of HfO₂, less this stack's.", "check_against_measurements": "This method missed its check: for six elements, differences between mean shifts were 0.32 V off, where 0.25 was allowed and predicting no change gives 0.44. That supports a large change's direction, and not its size. The other quantities are unchecked. Measured with Al alone, in other stacks: +40 mV for each 10¹⁴/cm² (Suarez-Segovia et al., IEEE Electron Device Letters), and +0.12 V for 0.56 nm of its oxide (Zheng et al., IEEE Transactions on Electron Devices, 2022).", "limits": "There is no silicon channel, gate metal or fixed charge, and the layer was put at the interface by hand. The potentials have no explicit long-range electrostatics. PET-MAD's energies favour large dipoles more than r²SCAN's do, so it probably exaggerates differences between layers. The slab's free faces can set its gap. The melt's height is fixed by an assumed volume for each oxide, which the added thickness mostly repeats.", "note": "This is one small glass. Its step scatters from glass to glass by 0.6 to 1.2 V, depending on the layer, so only the mean of many is a prediction. A state's shares are as the DFT code divides it among the atoms, and another division would give other shares.", "zero_of_the_shifts": "The blank only adds HfO₂ to HfO₂, which should shift nothing, yet its vacuum step lies 0.26 ± 0.05 V from that of the stack with no layer, for an unknown cause. So the zero of these shifts is unsure by about that much, and those from the blank were mostly more negative than the measured ones.", "threshold_shift_of_all_cells_V": {"mean": 0.101, "standard_error": 0.066, "cells": 125, "mean_from_the_stack_with_no_layer": 0.368}, "r2SCAN": {"vacuum_step_hafnia_less_silica_eV": -1.557, "slab_gap_eV": 3.841, "highest_filled_state_shares": {"Si": 0.0, "O": 0.95, "Hf": 0.05, "Al": 0.0, "Ta": 0.0}, "lowest_empty_state_shares": {"Si": 0.01, "O": 0.36, "Hf": 0.15, "Al": 0.0, "Ta": 0.48}, "threshold_shift_V": -0.585, "largest_force_left_eV_per_angstrom": 0.107, "dopants": {"Al": {"effective_coordination_number": 3.85, "oxygen_bond_angstrom": 1.789, "share_of_its_oxygens_on_Si": 0.81, "share_of_its_oxygens_on_Hf": 0.12}, "Ta": {"effective_coordination_number": 4.83, "oxygen_bond_angstrom": 1.938, "share_of_its_oxygens_on_Si": 0.24, "share_of_its_oxygens_on_Hf": 0.67}}, "Si_O_Si_bridges": 39, "oxygens_on_one_Si": 18, "O_O_bonds": 0}, "structure_from_the_learned_potentials": {"cell_angstrom": [10.5, 10.5, 29.0], "elements": "Si Si O O O Si O Si Si O O Si O O Si O O O O O O Si O O Si Si Si Si O O O Si O O O O Si O Si O O O O O Si O O O Si O O Si O Si O O Si O O O Si O Si O O O O O Si O Si O Hf O Hf O O O O O O O O O Hf Hf Hf Hf O O O O O O O Hf Hf Hf O O O O O Hf Hf O O O O Hf O Hf O O O Hf O Hf Hf O Hf O O Hf O O O O Hf Hf Hf O Hf O O O O O Hf O Hf O O O O O O O O O Al Al O Ta O Al O Ta O Al Ta O O O Ta O O O", "tags": "110100111011100001001011010000100110001000000011011111000101111100111011111111111121212121222112112221222221222212122122121212212121112121111222111111111111111111111111", "positions_angstrom": [[1.237, 4.312, 12.938], [5.688, 7.468, 9.412], [6.332, 1.3, 5.097], [0.893, 5.901, 12.95], [5.314, 8.679, 8.304], [4.929, 1.329, 5.95], [4.289, 1.486, 11.796], [8.128, 2.752, 10.063], [8.195, 10.407, 9.925], [9.841, 3.925, 6.824], [6.757, 2.788, 10.893], [5.474, 2.042, 14.765], [1.278, 3.6, 11.449], [1.359, 10.039, 5.343], [8.41, 9.022, 7.291], [3.289, 8.158, 5.524], [5.456, 6.79, 6.32], [9.375, 2.498, 11.07], [3.045, 9.826, 7.536], [9.927, 9.384, 6.862], [4.407, 6.572, 9.906], [8.284, 3.799, 7.285], [2.977, 2.542, 9.738], [6.943, 10.392, 11.159], [10.483, 0.13, 5.988], [9.776, 9.421, 12.082], [7.74, 1.018, 5.871], [6.879, 6.454, 7.014], [4.402, 2.863, 6.03], [0.426, 1.409, 6.858], [8.054, 1.311, 9.218], [3.821, 6.833, 6.303], [3.861, 0.31, 5.26], [1.386, 0.964, 14.733], [9.096, 7.886, 16.378], [8.003, 7.577, 6.686], [0.567, 2.962, 7.25], [3.082, 6.84, 7.781], [1.725, 3.55, 9.864], [7.867, 2.301, 6.858], [8.279, 9.181, 8.883], [9.19, 0.723, 5.117], [6.716, 6.516, 8.634], [3.444, 5.372, 5.676], [4.472, 10.071, 8.31], [1.948, 3.514, 6.676], [2.409, 2.738, 16.422], [3.932, 0.036, 9.777], [2.856, 9.693, 5.906], [0.458, 8.333, 12.064], [4.045, 1.333, 15.046], [3.385, 5.767, 8.936], [6.447, 7.96, 10.723], [6.444, 4.916, 14.012], [8.104, 3.951, 8.877], [0.556, 2.949, 8.868], [3.469, 4.04, 6.626], [9.598, 10.18, 10.68], [7.447, 10.14, 6.653], [6.296, 1.503, 13.528], [2.592, 1.252, 15.78], [1.678, 0.991, 11.338], [1.386, 7.474, 13.084], [2.578, 4.133, 13.809], [3.98, 4.497, 8.131], [5.157, 0.792, 7.484], [2.082, 5.137, 9.654], [5.669, 8.628, 13.09], [3.165, 1.204, 10.699], [7.414, 4.981, 6.59], [6.798, 8.871, 12.003], [8.354, 8.701, 12.492], [9.268, 4.177, 18.684], [9.667, 5.235, 20.227], [7.689, 1.244, 19.81], [4.093, 6.424, 14.898], [9.814, 8.152, 20.099], [7.487, 5.145, 17.841], [3.858, 7.818, 18.12], [6.377, 1.831, 16.117], [5.206, 5.108, 19.548], [10.25, 5.838, 17.924], [2.39, 9.629, 23.895], [5.547, 7.953, 20.186], [2.388, 2.945, 22.369], [0.038, 10.104, 15.082], [5.888, 8.194, 22.375], [9.356, 9.08, 18.36], [4.138, 6.79, 21.889], [5.957, 2.603, 20.168], [9.39, 9.625, 23.9], [7.638, 9.312, 22.082], [2.388, 1.568, 23.842], [0.875, 8.259, 17.844], [0.057, 3.261, 13.446], [4.14, 0.279, 23.467], [0.534, 6.618, 19.758], [0.316, 6.602, 16.155], [2.389, 6.819, 23.844], [0.638, 9.312, 22.079], [0.641, 6.791, 21.888], [4.231, 2.473, 18.343], [0.638, 4.062, 22.076], [5.888, 2.945, 22.369], [7.64, 0.278, 23.468], [2.386, 4.377, 23.896], [7.637, 6.792, 21.889], [2.312, 5.447, 19.296], [4.137, 1.541, 21.885], [7.639, 5.528, 23.468], [0.641, 1.54, 21.884], [9.389, 2.944, 22.369], [9.328, 2.659, 20.27], [5.89, 4.373, 23.898], [7.576, 10.414, 17.975], [4.138, 5.529, 23.47], [7.64, 1.54, 21.885], [5.94, 8.997, 18.569], [0.639, 5.528, 23.467], [9.389, 6.815, 23.842], [0.585, 1.557, 19.819], [4.139, 4.063, 22.081], [2.323, 7.993, 20.166], [9.389, 8.194, 22.373], [2.109, 0.147, 19.55], [4.142, 9.315, 22.078], [9.389, 1.564, 23.838], [0.55, 3.061, 18.404], [2.39, 8.195, 22.372], [4.271, 1.179, 19.826], [0.64, 0.279, 23.465], [4.288, 10.228, 18.373], [4.008, 6.632, 19.806], [7.757, 2.596, 18.272], [5.888, 9.623, 23.903], [6.046, 0.079, 20.036], [9.389, 4.375, 23.896], [2.437, 2.648, 20.154], [5.881, 3.777, 18.358], [9.531, 0.219, 19.637], [2.546, 3.693, 18.266], [5.89, 1.563, 23.836], [7.639, 4.063, 22.079], [5.886, 6.814, 23.844], [0.845, 8.098, 14.602], [2.953, 7.595, 12.839], [9.994, 0.153, 16.975], [2.341, 10.377, 16.724], [4.362, 4.545, 17.099], [7.744, 4.07, 13.645], [4.616, 7.201, 13.336], [0.206, 1.796, 12.0], [5.672, 5.814, 12.938], [8.18, 1.17, 16.432], [6.883, 5.863, 15.286], [6.001, 1.558, 11.826], [6.076, 8.012, 16.718], [7.485, 6.856, 16.798], [1.965, 5.42, 16.365], [9.224, 3.831, 14.524], [2.558, 9.218, 18.319], [9.779, 5.338, 15.212], [5.273, 3.746, 14.623], [10.168, 0.199, 13.036], [3.469, 4.812, 15.412], [7.746, 7.865, 18.55], [8.498, 0.082, 15.0], [9.082, 2.708, 15.885]]}, "structure_after_r2SCAN": {"cell_angstrom": [10.5, 10.5, 29.0], "elements": "Si Si O O O Si O Si Si O O Si O O Si O O O O O O Si O O Si Si Si Si O O O Si O O O O Si O Si O O O O O Si O O O Si O O Si O Si O O Si O O O Si O Si O O O O O Si O Si O Hf O Hf O O O O O O O O O Hf Hf Hf Hf O O O O O O O Hf Hf Hf O O O O O Hf Hf O O O O Hf O Hf O O O Hf O Hf Hf O Hf O O Hf O O O O Hf Hf Hf O Hf O O O O O Hf O Hf O O O O O O O O O Al Al O Ta O Al O Ta O Al Ta O O O Ta O O O", "tags": "110100111011100001001011010000100110001000000011011111000101111100111011111111111121212121222112112221222221222212122122121212212121112121111222111111111111111111111111", "positions_angstrom": [[1.399, 4.329, 12.928], [5.698, 7.477, 9.412], [6.332, 1.3, 5.097], [1.066, 5.924, 12.928], [5.314, 8.679, 8.304], [4.929, 1.329, 5.95], [4.37, 1.514, 11.757], [8.202, 2.763, 10.064], [8.286, 10.417, 9.912], [9.841, 3.925, 6.824], [6.83, 2.782, 10.884], [5.671, 2.079, 14.739], [1.384, 3.598, 11.45], [1.359, 10.039, 5.343], [8.41, 9.022, 7.291], [3.289, 8.158, 5.524], [5.456, 6.79, 6.32], [9.455, 2.532, 11.079], [3.045, 9.826, 7.536], [9.927, 9.384, 6.862], [4.42, 6.574, 9.908], [8.284, 3.799, 7.285], [3.003, 2.533, 9.7], [7.046, 10.401, 11.143], [10.483, 0.13, 5.988], [9.911, 9.428, 12.034], [7.74, 1.018, 5.871], [6.879, 6.454, 7.014], [4.402, 2.863, 6.03], [0.426, 1.409, 6.858], [8.175, 1.325, 9.213], [3.821, 6.833, 6.303], [3.861, 0.31, 5.26], [1.565, 0.999, 14.728], [9.35, 7.971, 16.332], [8.003, 7.577, 6.686], [0.567, 2.962, 7.25], [3.082, 6.84, 7.781], [1.754, 3.543, 9.838], [7.867, 2.301, 6.858], [8.279, 9.181, 8.883], [9.19, 0.723, 5.117], [6.716, 6.516, 8.634], [3.444, 5.372, 5.676], [4.472, 10.071, 8.31], [1.948, 3.514, 6.676], [2.652, 2.777, 16.42], [3.954, 0.026, 9.78], [2.856, 9.693, 5.906], [0.6, 8.341, 12.023], [4.24, 1.372, 15.012], [3.397, 5.773, 8.935], [6.464, 7.975, 10.721], [6.633, 4.968, 14.013], [8.104, 3.951, 8.877], [0.556, 2.949, 8.868], [3.469, 4.04, 6.626], [9.709, 10.177, 10.632], [7.447, 10.14, 6.653], [6.441, 1.521, 13.482], [2.794, 1.299, 15.756], [1.75, 1.003, 11.346], [1.552, 7.502, 13.042], [2.748, 4.159, 13.795], [3.98, 4.497, 8.131], [5.157, 0.792, 7.484], [2.089, 5.134, 9.638], [5.824, 8.66, 13.109], [3.223, 1.218, 10.685], [7.414, 4.981, 6.59], [6.912, 8.88, 11.975], [8.484, 8.698, 12.421], [9.514, 4.279, 18.678], [9.94, 5.32, 20.224], [7.937, 1.344, 19.8], [4.243, 6.464, 14.875], [10.075, 8.249, 20.07], [7.733, 5.25, 17.832], [4.126, 7.919, 18.11], [6.596, 1.874, 16.073], [5.446, 5.217, 19.532], [10.487, 5.944, 17.917], [2.65, 9.726, 23.883], [5.813, 8.055, 20.164], [2.648, 3.042, 22.358], [0.208, 10.146, 15.04], [6.148, 8.291, 22.364], [9.604, 9.169, 18.343], [4.398, 6.888, 21.878], [6.213, 2.71, 20.156], [9.65, 9.722, 23.888], [7.898, 9.41, 22.071], [2.648, 1.666, 23.83], [1.126, 8.343, 17.818], [0.214, 3.301, 13.464], [4.4, 0.377, 23.455], [0.792, 6.702, 19.748], [0.559, 6.655, 16.137], [2.649, 6.917, 23.833], [0.898, 9.41, 22.068], [0.901, 6.889, 21.877], [4.476, 2.577, 18.346], [0.898, 4.16, 22.065], [6.148, 3.043, 22.358], [7.9, 0.376, 23.456], [2.646, 4.475, 23.884], [7.897, 6.89, 21.877], [2.567, 5.56, 19.274], [4.397, 1.639, 21.874], [7.899, 5.626, 23.457], [0.901, 1.638, 21.872], [9.649, 3.042, 22.358], [9.577, 2.76, 20.256], [6.15, 4.471, 23.887], [7.82, 10.507, 17.964], [4.398, 5.626, 23.459], [7.9, 1.638, 21.873], [6.184, 9.091, 18.54], [0.899, 5.626, 23.456], [9.649, 6.913, 23.831], [0.831, 1.664, 19.812], [4.399, 4.16, 22.07], [2.587, 8.108, 20.156], [9.649, 8.292, 22.362], [2.334, 0.252, 19.523], [4.402, 9.412, 22.066], [9.649, 1.662, 23.826], [0.791, 3.166, 18.39], [2.65, 8.293, 22.361], [4.527, 1.283, 19.818], [0.9, 0.377, 23.454], [4.529, 10.328, 18.38], [4.264, 6.743, 19.798], [7.994, 2.688, 18.255], [6.148, 9.72, 23.892], [6.299, 0.182, 20.018], [9.649, 4.473, 23.885], [2.68, 2.753, 20.141], [6.119, 3.887, 18.351], [9.785, 0.329, 19.594], [2.782, 3.79, 18.249], [6.15, 1.66, 23.825], [7.899, 4.16, 22.068], [6.146, 6.912, 23.833], [1.052, 8.133, 14.559], [3.12, 7.611, 12.789], [10.223, 0.222, 16.925], [2.597, 10.441, 16.706], [4.6, 4.617, 17.066], [7.934, 4.123, 13.65], [4.773, 7.232, 13.318], [0.306, 1.848, 11.993], [5.846, 5.857, 12.94], [8.404, 1.259, 16.428], [7.076, 5.922, 15.282], [6.08, 1.554, 11.8], [6.334, 8.107, 16.689], [7.738, 6.942, 16.762], [2.168, 5.42, 16.383], [9.408, 3.913, 14.54], [2.807, 9.311, 18.314], [9.969, 5.422, 15.222], [5.47, 3.785, 14.608], [10.305, 0.201, 13.001], [3.668, 4.836, 15.392], [8.0, 7.955, 18.516], [8.692, 0.19, 14.974], [9.301, 2.81, 15.907]]}, "run_times": ["melt and quench of 2 cells with the learned potential PET-MAD, 64 runs (168 atoms): 2,241 to 5,120 s each on 4 vCPUs (AMD EPYC, Intel Xeon).", "r²SCAN relaxation, 128 runs (168 atoms): 85 to 1,260 s each on 16 vCPUs (AMD EPYC, Intel Xeon).", "HSE06 single point, 3 runs (168 atoms): 426 to 1,190 s each on 16 vCPUs (AMD EPYC, Intel Xeon)."]}